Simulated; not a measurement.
{"formula": "LiBa3OsO6", "space_group": "R-3c", "property": "band gap", "method": {"name": "HSE06, without phonons or spin–orbit coupling", "program": "dft", "known_error": "In our one test on a magnet of a 4d or 5d metal HSE06's gap was about 2 eV wider than the measured one, and in 44 magnetic insulators of 3d metals it missed by 0.7 eV on average."}, "notes": ["Excitations within a partly filled d shell can absorb light far below this gap.", "Spin–orbit coupling, which is left out, may change this gap.", "Coordinates of k are in the reciprocal axes of the conventional cell.", "The remaining notes are on the crystal's structure and ground state.", "The magnetic orders were compared without spin–orbit coupling, which is strong on Os, and can change which is lowest.", "r²SCAN can choose the wrong magnetic order, or give one to a crystal that really has none."], "structure": {"cell": {"a": 10.186, "c": 11.483}, "sites": [["Li", "6a", 0, 0, 0.25], ["Ba", "18e", 0.3552, 0, 0.25], ["Os", "6b", 0, 0, 0], ["O", "36f", 0.0168, 0.1636, 0.3961]], "relaxed_in": "r²SCAN", "starting_structure": "a guess, made by putting other elements into another crystal's structure, and relaxing or resizing it with learned potentials"}, "values": {"band_gap_eV": 2.76, "gap_type": "direct", "valence_top_at": "zone-boundary point k = (0.5, 0, 0.5)", "conduction_bottom_at": "zone-boundary point k = (0.5, 0, 0.5)", "least_direct_gap_eV": 2.76, "band_gap_with_spin_orbit_eV": null}, "ground_state": {"method": "r²SCAN", "program": "dft", "energy_above_hull_meV_per_atom": 0, "band_gap_eV": 1.54, "band_gap_with_spin_orbit_eV": 1.2, "magnetic_order": "antiferromagnetic"}, "notes_on_the_results": {"notes": ["HSE06 with spin–orbit coupling isn't set up here for magnets. The change that the coupling makes in r²SCAN would leave a gap of 2.42 eV, but what it does to this partly filled shell there needn't hold in HSE06."]}, "run_times": {"this_property": ["HSE06 single point with band energies (22 atoms, 3×3×3 k-mesh, bands at 4 k-points, spin-polarised): 86 s on 16 vCPUs (Intel Xeon)."]}}